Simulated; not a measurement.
{"formula": "NbVMo4", "space_group": "P4/mmm", "property": "orbital make-up of the electronic states", "method": {"name": "r²SCAN, with Löwdin's projections of the states", "program": "our DFT code", "known_error": "In our tests on 61 crystals, our DFT code and VASP agreed within 0.05 eV on a centre and 1 point on a share nine times in ten, but another choice of orbitals often changes a share by 10 to 60% of itself, and typically moves a centre by 0.1 eV, or by 0.3 for an early metal's d and 0.7 for a metal's p."}, "notes": ["Our DFT code projects the states on free atoms' orbitals, made orthogonal by Löwdin's method, and our own script averages over energy, so counts and shares are approximate.", "A shell's centre is the mean energy of the middle 80% of its filled states, over all its element's atoms, and its marks are the means around their 10% and 90% points. Its count includes its share of the bonds, so a formally empty shell has one too.", "Energies are from the Fermi level, and states are counted down to −17 eV. A shell may have gaps between its marks, so its centre is a mean and needn't be a level. Weight in a distant band can pull a mark far out, and the centre too.", "Densities of states are of both spins, and are converged to about 5%, except beside narrow peaks and in dips. Those at the Fermi level are averaged over about 0.1 eV, so beside a steep edge they take in its tail.", "The rest of the states lies in shells that aren't named, such as most elements' outer s, or in no orbital, as between the atoms. Most metals' empty p shells aren't projected on, so their neighbours' counts and shares take in part of that weight."], "values": {"filled_shells": {"Nb 4d": {"electrons_per_atom": 4.2, "centre_eV": -2.43, "lower_mark_eV": -4.2, "upper_mark_eV": -0.7}, "V 3d": {"electrons_per_atom": 3.8, "centre_eV": -1.77, "lower_mark_eV": -3.6, "upper_mark_eV": -0.6}, "Mo 4d": {"electrons_per_atom": 5.2, "centre_eV": -2.48, "lower_mark_eV": -4.2, "upper_mark_eV": -0.9}}, "states_at_the_fermi_level_per_eV_per_atom": 0.46, "mean_states_per_eV_per_atom_in_ranges_from_the_fermi_level": {"−1.5 to 0 eV": 1.09, "−0.3 to 0 eV": 0.45, "0 to 0.3 eV": 0.51, "0 to 1.5 eV": 0.72}, "shares_at_the_fermi_level_percent": {"Mo 4d": 47, "V 3d": 20, "Nb 4d": 14, "the rest": 19}, "states_at_the_fermi_level_per_eV_per_atom_of_its_element": {"Nb 4d": 0.38, "V 3d": 0.56, "Mo 4d": 0.33}}, "structure": {"cell": {"a": 3.144, "c": 9.446}, "sites": [["Nb", "1a", 0, 0, 0], ["V", "1d", 0.5, 0.5, 0.5], ["Mo", "2g", 0, 0, 0.3384], ["Mo", "2h", 0.5, 0.5, 0.1752]], "relaxed_in": "r²SCAN", "starting_structure": "a calculated one from the Alexandria database"}, "ground_state": {"method": "r²SCAN", "program": "our DFT code", "energy_above_hull_meV_per_atom": 10, "magnetic_order": "none"}, "notes_on_the_results": {"notes": ["Within 1.5 eV of the Fermi level the density of states, per eV and atom and averaged over about 0.1 eV, is highest (1.61) at −1.15 eV. Within 1.5 eV of the Fermi level it is lowest (0.44) at −0.10 eV."]}, "run_times": {"this_property": ["Our DFT code, r²SCAN single point with density of states (6 atoms, 484 k-points, 3,087-point k-mesh for the density of states): 30 s on 4 vCPUs (AMD EPYC)."]}}